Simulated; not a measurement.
{"formula": "LiNpBr5", "space_group": "C2/c", "property": "band gap", "method": {"name": "HSE06, without phonons or spin–orbit coupling", "program": "dft", "known_error": "We have no test on such magnets, and in our tests on four magnetic dioxides of actinides HSE06 missed the measured gap by 0.3 eV on average."}, "notes": ["HSE06's band edges were sought on its k-mesh, at points where the ground state's bands lie at or near their edges, and where its own levels pointed to a narrower gap. So a place that symmetry doesn't fix is usually taken from those bands, and is only rough.", "Spin–orbit coupling, which is left out, splits a partly filled f shell, and may change this gap markedly.", "Coordinates of k are in the reciprocal axes of the conventional cell.", "The remaining notes are on the crystal's structure and ground state.", "A partly filled 5f shell has several states in r²SCAN, and a calculation can end in one that is up to 0.1 eV per atom above the lowest, with another gap and another ranking of the magnetic orders.", "The ground state's moments on neptunium are the spins alone, without the orbital moments that spin–orbit coupling brings. The real moments on neptunium, and their order, may be quite different, or they may vanish.", "r²SCAN puts the filled 5f levels of neptunium too high and the empty ones too low, so the real gap may be much wider than r²SCAN's, as it was by 1.5 to 2 eV in our tests of three dioxides.", "r²SCAN+rVV10 can choose the wrong magnetic order, or give one to a crystal that really has none."], "caution": "The crystal's structure or ground state is in some doubt; see the notes after the results.", "structure": {"cell": {"a": 10.581, "b": 9.415, "c": 10.666, "beta": 117.43}, "sites": [["Li", "4e", 0, 0.1341, 0.25], ["Np", "4c", 0.25, 0.25, 0], ["Br", "4e", 0, 0.6783, 0.25], ["Br", "8f", 0.1114, 0.3161, 0.1531], ["Br", "8f", 0.1756, 0.0299, 0.4828]], "relaxed_in": "r²SCAN+rVV10", "starting_structure": "a calculated one from the Alexandria database"}, "values": {"band_gap_eV": 2.88, "gap_type": "indirect, but nearly direct", "valence_top_at": "zone-boundary point k = (0, 1, 0)", "conduction_bottom_at": "zone-boundary point k = (0.5, 0.5, 0)", "least_direct_gap_eV": 2.91, "least_direct_gap_at": "near k = (0.33, 0.33, −0.5)", "band_gap_with_spin_orbit_eV": null}, "ground_state": {"method": "r²SCAN+rVV10", "program": "dft", "energy_above_hull_meV_per_atom": 60, "band_gap_eV": 1.5, "band_gap_with_spin_orbit_eV": 1.37, "magnetic_order": "antiferromagnetic", "kind_of_order_is_decided_in_this_method": false}, "notes_on_the_results": {"notes": ["HSE06 with spin–orbit coupling isn't set up here for magnets. The change that the coupling makes in r²SCAN+rVV10 would leave a gap of 2.74 eV, but what it does to this partly filled shell there needn't hold in HSE06.", "The remaining notes are on the crystal's structure and ground state.", "The magnetic order is undecided, since the lowest states are too close to rank with confidence.", "The gap depends on the order: in r²SCAN+rVV10 and on the same k-points, another state, with a net moment of 3.0 μB per formula unit, has a gap that is 0.23 eV narrower."]}, "run_times": {"this_property": ["HSE06 single point with band energies, 2 runs (14 atoms, 18 k-points, spin-polarised): 4.4 min (bands at 5 k-points) and 8.8 min (bands at 7 k-points) on 16 vCPUs.", "PBEsol+U single point, 2 runs (14 atoms, 9 k-points, spin-polarised): 12 to 42 s each on 4 vCPUs (Intel Xeon).", "PBEsol+U search for the lowest filling of the orbitals (14 atoms, 9 k-points, spin-polarised, light settings): 2.4 min on 4 vCPUs (Intel Xeon).", "Together these used 3.8 vCPU-hours."]}}